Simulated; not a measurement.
{"formula": "Fr2RbPdF6", "space_group": "I4/mmm", "property": "refractive index and optical absorption", "method": {"name": "r²SCAN by independent particles, moved to HSE06's gap, without excitons, local fields, phonons or spin–orbit coupling", "program": "dft", "known_error": "We have no test on magnets, and in our tests on 54 other crystals with direct gaps over 1.2 eV, it missed the refractive index measured below the gap by 3% on average."}, "notes": ["Spin–orbit coupling, which is left out, may change the gap and this spectrum.", "The onsets share the error of HSE06's gap. In our one test on a magnet of a 4d or 5d metal HSE06's gap was about 2 eV wider than the measured one, and in 44 magnetic insulators of 3d metals it missed by 0.7 eV on average.", "The remaining notes are on the crystal's structure and ground state.", "Nearly all the compounds of Fr from which the hull is built are copies of like elements' compounds, so a missing competing phase is likelier than usual.", "r²SCAN can choose the wrong magnetic order, or give one to a crystal that really has none."], "caution": "Some of these results are doubtful; see the notes after them.", "structure": {"cell": {"a": 6.55, "c": 9.706}, "sites": [["Fr", "4d", 0, 0.5, 0.25], ["Rb", "2a", 0, 0, 0], ["Pd", "2b", 0, 0, 0.5], ["F", "4e", 0, 0, 0.2746], ["F", "8h", 0.2877, 0.2877, 0]], "relaxed_in": "r²SCAN", "starting_structure": "a guess, made by putting other elements into another crystal's structure, with its cell estimated from like compounds, by learned potentials and a fit to DFT's volumes"}, "values": {"refractive_index_at_long_wavelengths": 1.61, "electronic_permittivity": 2.58, "refractive_index_at_589_nm": 1.63, "refractive_index_at_589_nm_by_polarisation": {"across c": 1.63, "along c": 1.62}, "birefringence_at_long_wavelengths": 0.013, "birefringence_at_589_nm": 0.006, "abbe_number": 38, "onset_of_direct_absorption_at_1_per_μm_eV": 3.44, "onset_above_band_gap_eV": 0.51, "onset_of_direct_absorption_at_10_per_μm_eV": 3.48, "direct_absorption_at_589_nm_per_μm": 0, "efficiency_of_an_ideal_solar_cell_0.5_μm_thick_by_direct_absorption_percent": 0.6}, "ground_state": {"method": "r²SCAN", "program": "dft", "energy_above_hull_meV_per_atom": 0, "magnetic_order": "antiferromagnetic"}, "notes_on_the_results": {"notes": ["Every transition is moved up by 1.77 eV, which makes the least direct gap 2.93 eV, as in HSE06. That is also its band gap.", "The transition across r²SCAN's least direct gap is forbidden or nearly so: its Kane energy 2|p|²/m is under 0.01 eV. No transition at that point up to 3.0 eV higher has a mean Kane energy of 1 eV.", "Direct absorption that is under 1 per μm, but can still matter in a thick piece, begins at the least direct gap of 2.93 eV.", "The polarisations' onsets lie close together: their spread, from where one reaches 1 per μm to where all do, is 0.02 eV.", "Up to 10 eV, the mean ε₂, smoothed by 0.1 eV, has peaks of 0.33 at 3.5 eV, 3.1 at 6.1 eV, 2.9 at 7.4 eV and 3.0 at 7.8 eV.", "Sunlight (AM1.5G) offers 2.3 mA/cm² above the band gap of 2.93 eV, of which a film 500 nm thick on a mirror, with no reflection at its front, absorbs 0.3. With only the radiative loss of a perfect absorber with that gap, a film's efficiency would be 0.6%. That is as uncertain as the absorption near the edge.", "The shift exceeds the gap that it corrects, so the strength of the absorption near the edge is uncertain. Where that absorption is strong, the index is uncertain too, even at long wavelengths. In a magnet one shift for all transitions is crude, and those within an ion's own shell, which colour many such crystals, are missing.", "The remaining notes are on the crystal's structure and ground state.", "Without a U, the gap in r²SCAN of a compound with moments on an open d shell can be several times too narrow."]}, "run_times": {"this_property": ["HSE06 single point with band energies (20 atoms, 15 k-points, bands at 4 k-points, spin-polarised): 44 s on 32 vCPUs (Intel Xeon).", "r²SCAN single point with independent-particle optics, 2 runs (20 atoms, 108 k-points, spin-polarised): 51 s (1 k-point for the optics, 39 empty bands) and 18 min (90 empty bands, k·p interpolation between the k-points) on 16 vCPUs (Intel Xeon).", "Together these used 5.5 vCPU-hours."]}}